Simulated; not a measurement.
{"material": "amorphous Ge₄₃Se₄₀Te₁₇", "nominal_atomic_percent": {"Ge": 43.0, "Se": 40.0, "Te": 17.0}, "how_its_cells_were_made": "A learned potential (a NEP) cooled 6 melts of about 100 atoms (starting temperature 1200 K) at 0.7 K/ps, under 0.3 GPa, and another, PET-MAD, annealed them. VASP, in r²SCAN+rVV10 without spin, then relaxed each glass's atoms and volume at 0 K. The melts were cooled under a load, which was chosen to bring six trial glasses near their measured densities. So fast a quench leaves more disorder than a real glass has, and the composition may really crystallise or unmix.", "cell": "Number 1 of 6. One cell's values scatter about the glass's.", "atoms_in_the_cell": {"Ge": 43, "Se": 40, "Te": 17}, "structure": {"method": "A learned potential's quench, last relaxed in r²SCAN+rVV10 by our DFT code.", "cubic_cell_side_angstrom": 14.17, "positions_angstrom": {"Ge": [[3.19, 9.0, 11.55], [6.95, 8.37, 12.96], [13.58, 4.92, 1.14], [8.15, 1.71, 3.61], [9.52, 13.08, 4.79], [11.85, 11.37, 12.4], [10.39, 0.45, 11.03], [6.77, 10.9, 4.83], [2.99, 11.48, 10.93], [13.21, 2.83, 11.79], [11.99, 0.66, 0.31], [11.63, 5.24, 4.5], [5.9, 2.97, 9.5], [13.85, 6.16, 11.93], [5.49, 10.5, 8.61], [13.3, 5.7, 7.72], [2.92, 3.42, 7.14], [0.54, 8.03, 0.7], [2.81, 12.31, 3.98], [12.63, 1.82, 2.52], [8.0, 11.65, 11.59], [9.86, 4.42, 9.51], [13.8, 9.75, 12.24], [0.08, 10.79, 8.18], [6.46, 4.33, 12.56], [4.57, 0.51, 12.3], [8.19, 8.57, 1.04], [4.67, 9.4, 1.61], [9.03, 12.44, 8.18], [13.25, 8.09, 2.68], [6.15, 5.95, 1.41], [11.19, 11.47, 7.24], [10.78, 8.06, 2.59], [0.84, 3.94, 8.38], [12.98, 14.1, 4.2], [13.2, 7.89, 6.25], [6.93, 5.09, 6.78], [5.45, 1.6, 1.31], [6.98, 6.95, 10.34], [0.59, 1.15, 5.69], [1.66, 10.09, 4.26], [5.34, 3.96, 4.15], [3.64, 12.19, 0.58]], "Se": [[6.05, 10.59, 12.66], [11.0, 0.55, 5.63], [1.93, 3.03, 4.98], [0.47, 2.85, 1.81], [11.53, 2.39, 10.05], [13.27, 12.58, 6.9], [11.89, 12.87, 10.54], [4.43, 8.55, 9.41], [1.24, 10.15, 14.04], [12.62, 7.98, 13.4], [5.11, 12.05, 3.34], [12.1, 9.67, 8.55], [4.12, 4.92, 2.4], [9.85, 10.11, 1.9], [0.81, 8.59, 10.5], [12.21, 4.44, 13.18], [5.15, 5.11, 10.34], [10.3, 10.84, 5.11], [13.77, 0.86, 12.88], [0.21, 1.63, 8.05], [7.01, 2.16, 11.43], [13.88, 6.29, 4.19], [0.95, 12.22, 9.86], [7.45, 2.99, 7.66], [5.83, 13.7, 0.17], [4.81, 12.5, 9.68], [2.06, 13.51, 2.09], [4.48, 5.14, 6.2], [8.63, 0.27, 9.4], [7.91, 10.45, 9.18], [4.85, 7.44, 14.02], [7.63, 13.16, 6.34], [4.98, 10.19, 6.34], [7.78, 6.94, 7.85], [9.66, 6.63, 1.09], [13.51, 10.22, 3.73], [7.48, 2.81, 1.43], [7.55, 4.87, 4.49], [8.7, 13.57, 2.67], [2.48, 13.12, 12.66]], "Te": [[11.82, 6.26, 9.81], [1.37, 3.71, 10.93], [2.7, 8.08, 3.03], [6.6, 8.2, 3.19], [11.91, 3.78, 6.54], [5.24, 1.31, 4.01], [12.39, 12.29, 0.63], [9.86, 9.71, 12.11], [8.89, 5.49, 11.83], [1.6, 9.1, 6.79], [3.66, 2.53, 13.88], [9.61, 1.02, 13.4], [4.05, 1.46, 8.47], [2.36, 13.39, 6.28], [1.71, 5.85, 14.11], [10.78, 3.72, 2.55], [10.13, 7.29, 5.04]]}}, "density": {"method": "The volume that VASP's r²SCAN+rVV10 gave after the learned potential's quench.", "known_error": "It was about 4% under the measured density in 32 chalcogenide glasses and films.", "g_per_cm3": 4.93}, "thermal_conductivity": {"method": "Calculated by the harmonic theory of Allen and Feldman, in r²SCAN+rVV10 without spin, by our plane-wave PAW DFT code. That relaxed the cell's atoms again at its volume, to 0.003 eV/Å, and found its force constants by perturbation theory, at 300 eV and Γ. They were interpolated to 4×4×4 wavevectors, with the long-ranged forces of the Born charges. A mode's diffusivity sums its couplings to the others by the heat flux, and we gave that sum's delta function a Gaussian's standard deviation of 0.39 meV, which is four spacings of the lower half of the modes. The modes have Bose–Einstein statistics, and the structure is frozen at every temperature. Anharmonicity, the long free paths of sound waves, any electrons' heat and a film's interfaces are left out.", "known_error": "It usually reads low, and it failed its check on changes. For about 35 chalcogenide glasses and films at room temperature, it gave a median of about 0.75 of the measured value, and 0.6 to 1.15 for eight in ten. Most bulk selenides read about 0.7, as did Ge₂Sb₂Te₅, the best-measured film, while one laboratory's films and two Te-rich glasses mostly read high. It followed the changes among bulk Ge–Ga–Se glasses, but among like tellurides it did worse than assuming none. Other temperatures are unchecked, and many such glasses soften or crystallise below 600 K.", "at_300_k_w_per_m_k": 0.176, "along_x_y_and_z_at_300_k_w_per_m_k": [0.176, 0.172, 0.179], "by_temperature_w_per_m_k": {"100 K": 0.157, "150 K": 0.168, "200 K": 0.172, "250 K": 0.174, "300 K": 0.176, "400 K": 0.177, "500 K": 0.178, "600 K": 0.178}}, "dielectric_response": {"method": "Perturbation theory in r²SCAN+rVV10 by our DFT code, on one shifted k-point, with the ions' part from the harmonic modes at Γ. One soft mode can dominate that part in a cell.", "known_error": "These weren't checked against measurements, and defect levels in a quenched cell's gap can inflate them. In 99 chalcogenide cells the electronic constant was a median 6% above that of a method in VASP, and the static one 9%. In this cell, the program warned that the k-points may be too few for this response.", "electronic_dielectric_constant": 11.6, "static_dielectric_constant": 19.6, "mean_born_charges_e": {"Ge": 2.26, "Se": -1.84, "Te": -1.36}}, "run_times": ["r²SCAN+rVV10 relaxation, perturbation theory with a field and Allen–Feldman sums in our DFT code (100 atoms): 1,025 s on 16 vCPUs (AMD EPYC)."]}